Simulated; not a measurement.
{"formula": "PbInNpCl6", "space_group": "P-31c", "property": "relaxed structure and formation energy", "method": {"name": "r²SCAN+rVV10", "program": "dft", "known_error": "On compounds of Pa to Cm in our tests, with or without rVV10, it missed over 50 measured formation enthalpies by 0.07 to 0.08 eV per atom and 147 volumes by 2.2% on average."}, "notes": ["A learned potential took the relaxation's first steps, and DFT finished it. No distortion of lower symmetry was looked for, except any that an order of spins or orbitals brings, so the crystal may be unstable against one.", "The values with spin–orbit coupling rest on a further run, with no atom moved and the spins started along c. All the others leave it out. With Pa to Cm we haven't tested the coupling's effect on the formation energy against measurement, and it can differ much between functionals and between programs.", "The hull is built from a list of measured and predicted phases of these elements, in the same method. Most of those were relaxed by a learned potential and then loosely by DFT, which in a few left the potential's cell as it was.", "In our tests the cohesive energies of Th to Cm missed by up to 1 eV per atom.", "Without spin–orbit coupling, which lowers free atoms of Tl, Pb, Bi and Po, the cohesive energy is too high.", "The formation energy is relative to fcc Pb, fcc In, α-Np and Cl₂ molecules.", "Our list of phases has no other structure of this formula, so none was compared.", "A partly filled 5f shell has several states in r²SCAN, and a calculation can end in one that is up to 0.1 eV per atom above the lowest, with another gap and another ranking of the magnetic orders.", "The moments on neptunium are the spins alone, without the orbital moment, which opposes the spin and is usually as large or larger. The real moments on neptunium, and their order, may be quite different, or they may vanish.", "Neptunium has no stable isotope, so this crystal is radioactive.", "With spin–orbit coupling a gap in r²SCAN+rVV10 is usually too narrow, so it needn't be nearer the real one than the gap without.", "r²SCAN+rVV10 can choose the wrong magnetic order, or give one to a crystal that really has none."], "caution": "Some of these results are doubtful; see the notes after them.", "values": {"formation_energy_eV_per_atom": -1.731, "energy_above_hull_meV_per_atom": 107, "cohesive_energy_eV_per_atom": 3.79, "band_gap_eV": 1.9, "gap_is_direct": false, "least_direct_gap_eV": 1.92, "density_g_per_cm3": 4.31, "volume_Å3_per_atom": 33.05, "magnetic_order": "ferromagnetic", "kind_of_order_is_decided_in_this_method": false, "net_moment_μB_per_formula_unit": 4.0, "formation_energy_with_spin_orbit_eV_per_atom": -1.671, "band_gap_with_spin_orbit_eV": 1.56, "dimensions_of_bonding": 3, "is_polar": false, "nearest_neighbours_Å": {"Np–Cl": 2.75, "Pb–Cl": 2.89, "In–Cl": 3.14}, "neighbours": {"Pb": "6 Cl at 2.89 Å [PbCl₆ octahedron, angles 78 to 96°]", "In": "6 Cl at 3.14 Å [InCl₆ octahedron, angles 83 to 97°]", "Np": "6 Cl at 2.75 Å [NpCl₆ octahedron, angles 82 to 93°]", "Cl": "1 Np at 2.75 Å, 1 Pb at 2.89 Å and 1 In at 3.14 Å"}, "lowest_mixture_of_other_formulas": [{"formula": "NpCl3", "space_group": "P6_3/m", "share_of_atoms": 0.444, "formation_energy_eV_per_atom": -2.533, "structure_is_from": "the Materials Project"}, {"formula": "PbCl2", "space_group": "Pnma", "share_of_atoms": 0.333, "formation_energy_eV_per_atom": -1.464, "structure_is_from": "the Materials Project"}, {"formula": "In7Cl9", "space_group": "Pa-3", "share_of_atoms": 0.198, "formation_energy_eV_per_atom": -1.137, "structure_is_from": "the Materials Project"}, {"formula": "In", "share_of_atoms": 0.025}], "energy_above_that_mixture_meV_per_atom": 107}, "structure": {"cell": {"a": 7.473, "c": 12.303}, "sites": [["Pb", "2c", "1/3", "2/3", 0.25], ["In", "2b", 0, 0, 0], ["Np", "2d", "2/3", "1/3", 0.25], ["Cl", "12i", 0.0133, 0.3693, 0.6283]], "relaxed_in": "r²SCAN+rVV10", "before_relaxation": {"source": "a calculated one from the Alexandria database", "space_group": "P-31c", "cell": {"a": 7.455, "c": 13.306}, "sites": [["Pb", "2c", "1/3", "2/3", 0.25], ["In", "2b", 0, 0, 0], ["Np", "2d", "2/3", "1/3", 0.25], ["Cl", "12i", 0.0179, 0.3716, 0.635]]}}, "notes_on_the_results": {"notes": ["Through its 6 Cl, Pb shares edges with 3 Np, and corners with 6 In. Through its 6 Cl, In shares corners with 6 Pb and 6 Np. Through its 6 Cl, Np shares edges with 3 Pb, and corners with 6 In.", "The magnetic order is undecided, since the lowest states are too close to rank with confidence.", "The magnetic order is in doubt, since the runs that ranked the orders may have filled the orbitals differently.", "The band gap is indirect, from M to a point near k = (0.67, −0.33, 0.25). Both edges of the gap belong to the majority spin. The least direct gap within one spin lies at M. r²SCAN puts the filled 5f levels of neptunium too high and the empty ones too low, so the real gap may be much wider than r²SCAN's, as it was by 1.5 to 2 eV in our tests of three dioxides. Here k is in the reciprocal axes of the conventional cell."]}, "run_times": {"relaxation_and_ground_state": ["The learned potential PET-OMat, first guess at the structure, which DFT may not use (18 atoms): 9 s on 4 vCPUs (Intel Xeon).", "r²SCAN+rVV10 single point, 3 runs (18 atoms, 18 k-points, spin-polarised): from 2.7 min (light settings) to 5.8 min on 4 vCPUs (Intel Xeon), summing to 12 min.", "r²SCAN+rVV10 single point, 12 runs (spin-polarised): from 39 s (18 atoms, 100 k-points, light settings) to 9.1 min (36 atoms, 48 k-points) on 16 vCPUs, summing to 24 min.", "r²SCAN+rVV10 relaxation, 8 runs (spin-polarised): from 1.9 min (18 atoms, 75 k-points, 2 steps) to 5.0 min (36 atoms, 48 k-points, 2 steps) on 16 vCPUs (Intel Xeon), summing to 31 min.", "r²SCAN+rVV10 relaxation (36 atoms, 48 k-points, spin-polarised, 2 steps): 8.9 min on 32 vCPUs (Intel Xeon).", "r²SCAN+rVV10 single point with band energies, 3 runs (18 atoms, spin-polarised): from 59 s (75 k-points, bands at 25 k-points) to 1.7 min (75 k-points, bands at 15 k-points) on 16 vCPUs (Intel Xeon), summing to 3.9 min.", "r²SCAN+rVV10+SOC single point with band energies, 2 runs (18 atoms, 12 k-points): 4.0 min (bands at 13 k-points) and 18 min (with a search for the band edges over many further k-points) on 16 vCPUs (Intel Xeon).", "Together these used 27 vCPU-hours."]}}